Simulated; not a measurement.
{"material": "amorphous Si₇₆H₂₄ at 2.240 g/cm³", "nominal_atomic_percent": {"H": 24.0, "Si": 76.0}, "how_its_cells_were_made": "Learned potentials (NEPs) cooled 6 melts of about 118 atoms (starting temperature 1800 to 2100 K) at 4.1 to 70 K/ps, at the stated density. Of several coolings of each, the amorphous one of lowest energy was annealed by the learned potential PET-MAD. The amorphous ones were 6 from NEP89. VASP, in r²SCAN+rVV10 without spin, then relaxed each glass's atoms at 0 K. Springs hindered gas molecules from forming while it was hot. The density is an input. So fast a quench leaves far more dangling bonds than a real film has, and the composition may really crystallise or unmix.", "cell": "Number 4 of 6. One cell's values scatter about the glass's.", "atoms_in_the_cell": {"H": 28, "Si": 89}, "structure": {"method": "A learned potential's quench, last relaxed in r²SCAN+rVV10 by our DFT code.", "cubic_cell_side_angstrom": 12.329, "positions_angstrom": {"H": [[6.81, 10.39, 2.6], [12.25, 2.56, 7.14], [9.26, 0.53, 1.67], [1.11, 3.21, 1.6], [5.48, 3.74, 10.48], [3.48, 8.17, 1.07], [11.1, 1.2, 2.83], [8.62, 2.05, 3.47], [6.24, 2.3, 2.78], [5.94, 7.73, 1.0], [8.83, 11.77, 3.44], [2.78, 8.4, 5.59], [9.78, 5.62, 10.9], [11.99, 3.38, 3.0], [9.71, 3.34, 1.91], [5.69, 4.6, 2.58], [7.47, 4.03, 1.03], [2.88, 4.68, 2.3], [2.56, 3.01, 3.38], [6.39, 2.5, 11.85], [4.22, 6.61, 2.41], [2.8, 5.07, 6.4], [7.02, 6.36, 2.56], [5.11, 4.22, 0.34], [8.38, 2.22, 0.43], [3.14, 6.4, 4.45], [1.05, 4.98, 5.93], [1.76, 8.78, 7.72]], "Si": [[6.9, 8.57, 0.21], [8.65, 8.3, 9.35], [4.56, 6.8, 4.72], [5.58, 1.3, 11.54], [3.34, 1.87, 3.94], [2.48, 1.2, 6.04], [8.74, 1.57, 6.5], [8.84, 0.66, 10.04], [3.0, 7.67, 10.32], [2.5, 7.54, 8.06], [2.46, 3.83, 11.1], [0.65, 10.36, 6.4], [11.5, 3.29, 4.4], [2.04, 10.13, 3.11], [10.88, 8.75, 4.12], [11.06, 6.37, 7.29], [11.54, 12.03, 5.62], [6.05, 12.23, 4.77], [7.17, 10.66, 1.18], [3.25, 1.68, 11.48], [11.46, 2.27, 11.63], [3.94, 4.31, 6.98], [9.32, 11.45, 1.19], [9.19, 8.05, 2.79], [6.41, 1.66, 6.21], [9.14, 6.01, 8.62], [0.19, 7.1, 4.01], [11.99, 10.36, 8.5], [0.68, 3.69, 0.26], [9.22, 2.8, 4.62], [10.13, 8.39, 6.33], [0.36, 0.14, 9.35], [5.52, 5.55, 8.17], [4.96, 3.21, 5.27], [5.8, 10.4, 9.11], [0.97, 10.17, 11.73], [3.13, 2.36, 7.97], [12.18, 5.85, 0.24], [6.31, 3.59, 9.25], [4.72, 10.46, 5.4], [8.37, 5.98, 3.12], [1.82, 0.15, 2.93], [7.78, 8.07, 6.13], [9.89, 5.87, 0.03], [9.14, 2.45, 11.51], [2.04, 0.26, 0.61], [7.94, 4.74, 4.98], [12.23, 12.3, 11.61], [5.13, 8.85, 3.75], [3.59, 11.06, 8.8], [5.51, 1.66, 8.28], [11.87, 0.03, 3.34], [9.99, 9.13, 11.06], [3.05, 9.93, 10.75], [4.58, 7.41, 7.0], [4.19, 5.2, 12.01], [8.05, 11.11, 4.52], [2.62, 0.67, 9.49], [3.11, 6.0, 1.63], [2.82, 11.24, 6.57], [9.34, 11.66, 6.34], [0.76, 5.99, 8.46], [1.49, 8.78, 4.93], [12.12, 8.84, 10.29], [0.6, 9.32, 1.49], [0.21, 1.78, 5.89], [3.84, 9.35, 1.91], [8.82, 4.44, 1.48], [11.84, 2.34, 9.3], [5.8, 4.91, 4.03], [9.12, 7.97, 0.51], [7.45, 8.93, 4.0], [8.56, 3.93, 9.7], [6.57, 0.2, 9.72], [11.07, 10.39, 2.42], [7.53, 5.93, 6.94], [5.33, 1.13, 2.94], [1.38, 3.77, 8.96], [9.73, 10.0, 7.95], [9.64, 2.26, 8.5], [0.98, 7.03, 1.84], [0.82, 6.81, 10.65], [5.59, 12.27, 0.98], [5.99, 9.34, 7.04], [5.04, 6.57, 10.29], [6.45, 8.48, 10.29], [12.01, 5.31, 5.42], [3.79, 11.02, 0.35], [10.02, 11.44, 11.33]]}}, "density": {"method": "It's an input.", "g_per_cm3": 2.24}, "pressure": {"method": "The static pressure at that density, in r²SCAN+rVV10 by our DFT code.", "known_error": "It was within 1.5 GPa of VASP's in 19 films. It depends on the quench, and isn't a prediction of a deposited film's stress.", "gpa": 4.5}, "thermal_conductivity": {"method": "Calculated by the harmonic theory of Allen and Feldman, in r²SCAN+rVV10 without spin, by our plane-wave PAW DFT code. That relaxed the cell's atoms again at its volume, to 0.003 eV/Å, and found its force constants by perturbation theory, at 500 eV and the k-point (¼, ¼, ¼). They were interpolated to 4×4×4 wavevectors. The long-ranged forces of the Born charges are left out in this cell, where the filled and empty levels at that k-point, which may be a defect's, lie within 0.5 eV, and the levels there are smeared by 0.05 eV. A mode's diffusivity sums its couplings to the others by the heat flux, and we gave that sum's delta function a Gaussian's standard deviation of 1.2 meV, which is four spacings of the lower half of the modes. The modes have Bose–Einstein statistics, and the structure is frozen at every temperature. Anharmonicity, the long free paths of sound waves, any electrons' heat and a film's interfaces are left out.", "known_error": "It failed its check, and can read far too low. For 17 films of silicon nitride, silicon and carbon at room temperature, it gave a median 0.7 of the measured value, and 0.4 to 1.0 for eight in ten. It told them apart no better than one constant does. Hydrogenated silicon came out at a third of the measured value, and a bulk diamond-like carbon at under a tenth. Three carbon films read 0.8 to 1.5 at room temperature, and 0.4 to 0.9 at 100 K.", "cautions": ["Some of these results are doubtful; see the notes after them."], "at_300_k_w_per_m_k": 0.584, "along_x_y_and_z_at_300_k_w_per_m_k": [0.594, 0.566, 0.593], "by_temperature_w_per_m_k": {"100 K": 0.355, "150 K": 0.457, "200 K": 0.519, "250 K": 0.559, "300 K": 0.584, "400 K": 0.614, "500 K": 0.629, "600 K": 0.638}, "notes_on_the_results": {"cautions": ["In this cell, halving or doubling the Gaussian changes the value at 100 K by 10%."]}}, "run_times": ["r²SCAN+rVV10 relaxation, perturbation theory and Allen–Feldman sums in our DFT code (117 atoms): 1,701 s on 16 vCPUs (AMD EPYC)."]}